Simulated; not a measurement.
{"formula": "Hg2GeO4", "space_group": "Fddd", "property": "point defect", "of": {"defect": "Sb on Ge's site"}, "method": {"name": "DD-RSH-CAM supercell at one k-point, with the atoms held where r²SCAN+rVV10 left them after a search in PBEsol, and corrected for its size", "program": "VASP 6.6.1, with our DFT code for the band gap and the permittivities, and pydefect 0.10.1 for the correction", "known_error": "Seventeen donors' levels were 0.19 eV from measured ones on average, but the six deeper than 0.1 eV were 0.4 off and the worst 1.7."}, "notes": ["Charges from +1 to −1 were calculated, in a supercell of 56 atoms whose images lie 10.2 Å apart. There, at one mean-value k-point, away from Γ, VASP relaxed eleven defect structures with PBEsol, and then, with r²SCAN+rVV10, the best at each charge that the defect held. A relaxation stops, often at its first step in the second functional, once it is predicted to gain under 4 meV more in the first or 8 meV in the second, and that gain is counted. One that runs out of steps may have up to 50 meV left. The size correction (after Kumagai and Oba) uses a static permittivity of 8.8 to 14.6 by axis.", "VASP then ran DD-RSH-CAM on three of the defect's structures and on the perfect cell, with the atoms held. Those are the states that were stable in r²SCAN or might become so, and the hybrid hasn't tested any other charge. The valence-band top is the perfect cell's highest level, moved by r²SCAN's step from its k-point to the true top, and the gap of 3.2 eV is DD-RSH-CAM's by our DFT code. These values leave out spin–orbit coupling, which hardly changes the ground state's gap. DD-RSH-CAM's share of exact exchange falls from 100% at short range to 21% at long range, which is the inverse of the crystal's electronic permittivity, and is half way between at 0.4 Å.", "Only the nearest neighbours are listed, so longer bonds may be left out.", "The remaining notes are on the crystal's structure and ground state.", "The gap in r²SCAN+rVV10 is typically 20 to 30% too narrow, by our tests."], "caution": "Some of these results are doubtful; see the notes after them.", "structure": {"origin_choice": 2, "cell": {"a": 6.639, "b": 10.483, "c": 11.529}, "sites": [["Hg", "16f", 0.125, 0.4512, 0.125], ["Ge", "8a", 0.125, 0.125, 0.125], ["O", "32h", 0.0187, 0.268, 0.4584]], "relaxed_in": "r²SCAN+rVV10", "starting_structure": "a measured one from the Crystallography Open Database"}, "values": {"host_band_gap_eV": 3.17, "stable_charges": [1, 0], "transition_levels": [{"charges": "+1/0", "above_valence_band_eV": 3.13, "below_conduction_band_eV": 0.04, "kind": "shallow donor"}]}, "ground_state": {"method": "r²SCAN+rVV10", "program": "our DFT code", "energy_above_hull_meV_per_atom": 18, "magnetic_order": "none"}, "notes_on_the_results": {"notes": ["As the Fermi level rises through the gap, the defect's charge goes from +1 to 0. (+1/0) is shallow: no deeper state of its electron was found, and a hydrogen-like model with a calculated band mass of 0.4 free-electron masses binds it by roughly 0.045 eV. No negative state was found to be stable in the gap.", "Counting from the valence-band top, the study from r²SCAN+rVV10's energies, in HSE06's gap of 2.3 eV, has (+1/0) shallow, about 0.045 eV from the conduction-band bottom by a hydrogen-like model.", "At a charge of +1, it has 4 O at 1.89 Å, where Ge had 4 O at 1.76 Å.", "A shallow level's depth isn't the hybrid's own, since the model takes its mass and permittivity from the study in r²SCAN. In our tests on nine oxides of Zn, Cd or main-group metals, DD-RSH-CAM's gap was always wider than the measured one, by 0.7 eV on average. So this gap may be too wide, and levels may lie nearer one edge or both than is given.", "The remaining notes are on the crystal's structure and ground state.", "Learned potentials relaxed some other structures of this formula and put them higher, and DFT didn't calculate them, so one may still be lower."]}, "run_times": {"this_property": ["Our DFT code, r²SCAN DFPT permittivity and Born charges with their ground state (14 atoms, 5×5×5 k-mesh, further k-points of its own for the field's response): 54 s on 16 vCPUs (AMD EPYC).", "Our DFT code, RPA@r²SCAN dielectric matrix at one q-point with its ground state (14 atoms, 3 k-points, 837 empty bands, 150 eV screening cutoff): 23 s on 16 vCPUs (Intel Xeon).", "Our DFT code, DD-RSH-CAM single point (14 atoms, 105 k-points): 2.4 min on 16 vCPUs (Intel Xeon).", "Our DFT code, DD-RSH-CAM's screened stand-in single point with band energies (14 atoms, 105 k-points, bands at 3 k-points): 3.6 min on 16 vCPUs (Intel Xeon).", "Our DFT code, r²SCAN single point, 2 runs (14 atoms): 8 s (45 k-points) and 15 s (6×6×6 k-mesh) on 4 vCPUs (AMD EPYC).", "Our DFT code, r²SCAN single point with band energies, 3 runs (14 atoms): from 8 s (45 k-points, bands at 12 k-points) to 14 s (45 k-points, bands at 58 k-points) on 4 vCPUs (AMD EPYC), summing to 33 s.", "Our DFT code, HSE06 single point with band energies (14 atoms, 105 k-points, bands at 3 k-points): 2.0 min on 16 vCPUs (AMD EPYC).", "Our DFT code, r²SCAN DFPT Γ-point phonons, permittivity and Born charges with their ground state (14 atoms, 5×5×5 k-mesh, further k-points of its own for the field's response): 86 s on 16 vCPUs (AMD EPYC).", "pydefect, finite-size charge corrections, 13 runs: 1 to 3 s each on 4 vCPUs, summing to 26 s.", "Its runs, timed or not, include those on the perfect crystal, and the semilocal search for the defect's structures."]}}